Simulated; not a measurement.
{"material": "amorphous Al₀.₆B₀.₄O₀.₉₁N₀.₃₉ on Ge", "family": "amorphous insulators on silicon, germanium and other cubic channels", "design": {"channel": "Ge", "host": "Al", "guest": "B", "share": 0.4, "nitrogen": 0.3}, "what": "one periodic stack of amorphous Al₀.₆B₀.₄O₀.₉₁N₀.₃₉ and Ge(001), with two interfaces", "formula": "Al43B29Ge88N32O76", "method": "A stack is periodic, with two abrupt interfaces on Ge(001), and has no native oxide, interlayer, hydrogen or fixed charge. The insulator has just enough extra anions to take the electrons of the faces' cut bonds. The insulator was melted and quenched between the faces by the learned potential PET-MAD, with every mass set to 25 u, under restraints that keep the channel whole, its back bonds free of anions, the anions apart and the film unpolarised. Then r²SCAN relaxed it for up to about eight steps at one k-point, with the channel's inner planes held, and lined up the two sides by the potentials at their atoms. The insulator's edges are medians over 6 cells of the glass alone, which PET-MAD quenched and r²SCAN relaxed. They are from PBE0 with 1/ε∞ of exact exchange, in one snapshot of PET-MAD's zero-point and 300 K vibrations. The channel's edges are HSE06's at r²SCAN's lattice, with the valence edge raised as spin–orbit coupling raises r²SCAN's. The code is our DFT code, but for the channel's lattice and spin–orbit shift and the glass's ε∞, which are VASP's.", "check_against_measurements": {"summary": "This method failed its check, against internal photoemission from one group on 12 channels and photoemission from seven groups on silicon. Between channels, a change in the insulator's conduction edge over the channel's valence edge was 0.68 eV off (root mean square), where 0.5 was allowed and predicting no change gives 0.70. A change of insulator was 0.69 eV off for electrons, against 0.64, and 0.87 for holes, against 0.92. Without silica, both were about twice as far off as predicting no change. Against internal photoemission, the conduction edges of insulators other than silica lay 0.5 eV too low on silicon, on average, and 0.5 eV too high on germanium. Barriers for holes were 0.7 eV too high on average, and Al₂O₃'s and HfO₂'s on silicon 0.9 to 2.3 eV too high. Nine of the alloy channels weren't compared, SiGe among them. The channel's gap, which the barrier for electrons subtracts, is unchecked, as are the density, the permittivity and the bonds.", "properties": {}}, "caveats": ["The potential feels no long-range field, and it sets where the ions near the interface end up, and so the interface's dipole. Melting eight pairs again in r²SCAN moved their mean barriers by up to 0.7 eV, and the standard errors leave that out.", "A stack has a gap if r²SCAN gives it over 0.3 eV at its one k-point. The others are averaged in, and the mean is unsound if they are the majority.", "By our own rule, a cell is partly crystallised if its cations' strongest Bragg peak is over half a perfect crystal's. Glassy ones have 0.15 to 0.4 of it, and some lie between.", "The hybrid's gaps of these glasses can miss those of real films by about 2 eV either way. Silica's is 9.9 eV against a measured 8.9 (Afanas'ev and Stesmans, 2000)."], "against_photoemission": "This very pair wasn't compared. In the check's Al₂O₃ on Ge, the insulator's conduction edge over the channel's valence edge is 0.58 eV above one group's measured value, and the barrier for holes is 0.48 eV above what follows from that group's gap of the insulator. Nitrogen moves the valence edge, and this design may miss by another amount.", "this_stack": {"electron_barrier_ev": null, "hole_barrier_ev": null, "r2scan_gap_at_one_k_point_ev": 0.056}, "mean_of_all_stacks": {"electron_barrier_ev": null, "hole_barrier_ev": null, "percent_with_a_gap": 0.0}, "partly_crystallised": false, "strongest_bragg_peak_of_the_cations": 0.129, "mean_atom_of_the_channel_faces": {"bonds_to_insulator_anions": 1.812, "bonds_to_insulator_cations": 0.188, "bonds_along_the_face": 0.125, "share_with_under_four_bonds": 0.062}, "largest_force_left_ev_angstrom": 0.144, "quench_ps": 14.1, "structure_from_learned_potential": {"lattice_angstrom": [[11.361, 0.0, 0.0], [0.0, 11.361, 0.0], [0.0, 0.0, 32.396]], "sites_fractional": [["Ge", 0.042, 0.044, 0.4295], ["Ge", 0.1989, 0.209, 0.4373], ["Ge", 0.0495, 0.5172, 0.446], ["Ge", 0.2442, 0.7496, 0.4397], ["Ge", 0.5212, 0.0445, 0.4488], ["Ge", 0.7458, 0.2408, 0.4269], ["Ge", 0.5128, 0.5365, 0.4336], ["Ge", 0.7196, 0.7409, 0.4328], ["Ge", 0.1336, 0.38, 0.395], ["Ge", 0.3725, 0.1307, 0.3994], ["Ge", 0.1345, 0.8822, 0.3931], ["Ge", 0.3734, 0.6403, 0.3909], ["Ge", 0.6241, 0.3878, 0.3936], ["Ge", 0.8898, 0.1321, 0.3874], ["Ge", 0.6101, 0.8917, 0.3951], ["Ge", 0.8871, 0.6252, 0.4013], ["Ge", 0.0095, 0.2639, 0.3481], ["Ge", 0.2604, 0.0039, 0.3508], ["Ge", 0.001, 0.7528, 0.3531], ["Ge", 0.2557, 0.5031, 0.3505], ["Ge", 0.4983, 0.2521, 0.3527], ["Ge", 0.7504, 0.0005, 0.351], ["Ge", 0.5023, 0.7591, 0.3491], ["Ge", 0.7593, 0.5082, 0.3524], ["Ge", 0.125, 0.125, 0.3068], ["Ge", 0.375, 0.375, 0.3068], ["Ge", 0.125, 0.625, 0.3068], ["Ge", 0.375, 0.875, 0.3068], ["Ge", 0.625, 0.125, 0.3068], ["Ge", 0.875, 0.375, 0.3068], ["Ge", 0.625, 0.625, 0.3068], ["Ge", 0.875, 0.875, 0.3068], ["Ge", 0.0, 0.0, 0.263], ["Ge", 0.25, 0.25, 0.263], ["Ge", 0.0, 0.5, 0.263], ["Ge", 0.25, 0.75, 0.263], ["Ge", 0.5, 0.0, 0.263], ["Ge", 0.75, 0.25, 0.263], ["Ge", 0.5, 0.5, 0.263], ["Ge", 0.75, 0.75, 0.263], ["Ge", 0.125, 0.375, 0.2192], ["Ge", 0.375, 0.125, 0.2192], ["Ge", 0.125, 0.875, 0.2192], ["Ge", 0.375, 0.625, 0.2192], ["Ge", 0.625, 0.375, 0.2192], ["Ge", 0.875, 0.125, 0.2192], ["Ge", 0.625, 0.875, 0.2192], ["Ge", 0.875, 0.625, 0.2192], ["Ge", 0.0, 0.25, 0.1753], ["Ge", 0.25, 0.0, 0.1753], ["Ge", 0.0, 0.75, 0.1753], ["Ge", 0.25, 0.5, 0.1753], ["Ge", 0.5, 0.25, 0.1753], ["Ge", 0.75, 0.0, 0.1753], ["Ge", 0.5, 0.75, 0.1753], ["Ge", 0.75, 0.5, 0.1753], ["Ge", 0.125, 0.125, 0.1315], ["Ge", 0.375, 0.375, 0.1315], ["Ge", 0.125, 0.625, 0.1315], ["Ge", 0.375, 0.875, 0.1315], ["Ge", 0.625, 0.125, 0.1315], ["Ge", 0.875, 0.375, 0.1315], ["Ge", 0.625, 0.625, 0.1315], ["Ge", 0.875, 0.875, 0.1315], ["Ge", 0.0049, 0.9929, 0.0867], ["Ge", 0.2516, 0.2517, 0.0871], ["Ge", 0.0044, 0.4998, 0.0878], ["Ge", 0.2529, 0.7527, 0.0841], ["Ge", 0.5026, 0.9958, 0.0856], ["Ge", 0.7423, 0.2597, 0.0894], ["Ge", 0.4944, 0.5111, 0.0848], ["Ge", 0.7554, 0.7494, 0.0865], ["Ge", 0.1448, 0.3949, 0.0438], ["Ge", 0.374, 0.1237, 0.0428], ["Ge", 0.1211, 0.8646, 0.037], ["Ge", 0.3962, 0.6566, 0.0358], ["Ge", 0.6263, 0.3889, 0.0435], ["Ge", 0.8803, 0.1373, 0.0522], ["Ge", 0.6297, 0.8681, 0.0403], ["Ge", 0.8844, 0.6236, 0.0434], ["Ge", 0.0193, 0.2501, 0.0106], ["Ge", 0.2334, 0.0155, 0.9979], ["Ge", 0.0163, 0.7148, 0.9904], ["Ge", 0.2629, 0.5301, 0.9968], ["Ge", 0.5053, 0.2512, 0.0022], ["Ge", 0.7396, 0.0332, 0.0102], ["Ge", 0.5657, 0.7413, 0.9813], ["Ge", 0.7541, 0.5137, 0.9987], ["N", 0.8306, 0.9236, 0.8185], ["O", 0.5254, 0.9603, 0.6422], ["Al", 0.1821, 0.4184, 0.6002], ["O", 0.5827, 0.5004, 0.9015], ["Al", 0.7491, 0.4762, 0.8107], ["B", 0.909, 0.8171, 0.5626], ["O", 0.1068, 0.3612, 0.8235], ["N", 0.3811, 0.1852, 0.8862], ["Al", 0.1881, 0.1907, 0.5353], ["B", 0.3196, 0.7214, 0.8788], ["B", 0.813, 0.6109, 0.6792], ["N", 0.5064, 0.4971, 0.6432], ["O", 0.4096, 0.6442, 0.8854], ["Al", 0.8303, 0.6321, 0.6014], ["O", 0.3064, 0.7861, 0.6442], ["N", 0.3725, 0.1085, 0.7535], ["O", 0.7706, 0.9872, 0.5232], ["Al", 0.8406, 0.3743, 0.6159], ["Al", 0.5012, 0.7626, 0.7331], ["Al", 0.4678, 0.4216, 0.9279], ["B", 0.766, 0.8697, 0.512], ["Al", 0.2223, 0.7369, 0.6934], ["N", 0.5081, 0.4655, 0.5454], ["O", 0.7798, 0.065, 0.9553], ["O", 0.2244, 0.9006, 0.7865], ["Al", 0.7114, 0.8768, 0.7816], ["Al", 0.4545, 0.8247, 0.6292], ["O", 0.0878, 0.5472, 0.8804], ["Al", 0.3734, 0.5164, 0.7359], ["O", 0.9266, 0.5589, 0.5305], ["O", 0.3547, 0.4583, 0.9616], ["O", 0.8591, 0.1804, 0.5107], ["N", 0.9408, 0.3198, 0.875], ["N", 0.5805, 0.8209, 0.9328], ["B", 0.5818, 0.3953, 0.7301], ["B", 0.5997, 0.4101, 0.6491], ["B", 0.8615, 0.9871, 0.9357], ["Al", 0.581, 0.6407, 0.6506], ["B", 0.5185, 0.5282, 0.7867], ["O", 0.2783, 0.064, 0.557], ["O", 0.878, 0.311, 0.5685], ["Al", 0.242, 0.4163, 0.8017], ["Al", 0.3196, 0.1648, 0.6019], ["Al", 0.3376, 0.7774, 0.534], ["O", 0.7251, 0.8406, 0.4748], ["N", 0.5729, 0.2886, 0.7569], ["Al", 0.8871, 0.3433, 0.9274], ["O", 0.9955, 0.5434, 0.7691], ["O", 0.0959, 0.4105, 0.6527], ["Al", 0.721, 0.5611, 0.9181], ["B", 0.1003, 0.5959, 0.7602], ["O", 0.9157, 0.2951, 0.653], ["Al", 0.6528, 0.4095, 0.5518], ["Al", 0.4008, 0.2524, 0.7707], ["N", 0.8342, 0.5298, 0.8553], ["O", 0.4684, 0.1511, 0.5855], ["Al", 0.1765, 0.7768, 0.6125], ["O", 0.3095, 0.3782, 0.7525], ["O", 0.096, 0.4724, 0.5609], ["O", 0.3842, 0.6297, 0.5361], ["O", 0.6196, 0.6352, 0.4531], ["N", 0.5162, 0.2708, 0.9447], ["B", 0.8953, 0.5451, 0.7448], ["Al", 0.6196, 0.0547, 0.8456], ["O", 0.7837, 0.9313, 0.7355], ["Al", 0.972, 0.1391, 0.7205], ["Al", 0.7978, 0.2577, 0.8591], ["O", 0.3309, 0.2926, 0.8217], ["O", 0.4077, 0.3978, 0.8771], ["O", 0.4206, 0.8761, 0.5683], ["B", 0.8664, 0.7692, 0.9194], ["O", 0.0303, 0.8414, 0.8219], ["O", 0.3208, 0.5326, 0.6859], ["Al", 0.2892, 0.0484, 0.8924], ["N", 0.8097, 0.8796, 0.9232], ["O", 0.7717, 0.1029, 0.8513], ["B", 0.3734, 0.5039, 0.6498], ["Al", 0.9309, 0.0421, 0.5186], ["O", 0.9163, 0.5154, 0.6205], ["O", 0.7925, 0.5166, 0.7609], ["O", 0.1242, 0.6588, 0.7266], ["N", 0.0502, 0.0313, 0.7535], ["O", 0.9887, 0.2574, 0.9563], ["Al", 0.4826, 0.5362, 0.8575], ["O", 0.2345, 0.7391, 0.9077], ["N", 0.6828, 0.2276, 0.5474], ["O", 0.1355, 0.6485, 0.4565], ["O", 0.603, 0.9864, 0.7953], ["O", 0.2194, 0.9764, 0.8503], ["N", 0.5347, 0.5066, 0.7433], ["O", 0.7546, 0.4376, 0.5085], ["O", 0.578, 0.114, 0.901], ["B", 0.5876, 0.0387, 0.6637], ["Al", 0.5094, 0.0254, 0.7533], ["O", 0.8111, 0.7897, 0.5389], ["B", 0.8682, 0.0398, 0.8326], ["B", 0.0853, 0.9762, 0.7175], ["B", 0.3708, 0.2882, 0.862], ["O", 0.1886, 0.5699, 0.7887], ["Al", 0.084, 0.1214, 0.9379], ["O", 0.7545, 0.2679, 0.913], ["Al", 0.6124, 0.2141, 0.5985], ["B", 0.6943, 0.8318, 0.9059], ["O", 0.6225, 0.7612, 0.7649], ["O", 0.4147, 0.9443, 0.8991], ["O", 0.4222, 0.5068, 0.4759], ["Al", 0.434, 0.0225, 0.5504], ["B", 0.8132, 0.5196, 0.5304], ["O", 0.1294, 0.9279, 0.6148], ["Al", 0.1718, 0.0072, 0.6579], ["O", 0.5157, 0.6959, 0.6044], ["O", 0.042, 0.2733, 0.7087], ["B", 0.4429, 0.5306, 0.5171], ["O", 0.0712, 0.0923, 0.5393], ["N", 0.7271, 0.3198, 0.8146], ["O", 0.9765, 0.9113, 0.551], ["N", 0.975, 0.727, 0.9364], ["O", 0.2717, 0.1141, 0.6473], ["Al", 0.6677, 0.1748, 0.9409], ["N", 0.981, 0.0939, 0.8313], ["O", 0.3159, 0.816, 0.4817], ["N", 0.9071, 0.5734, 0.7006], ["N", 0.6576, 0.6176, 0.9718], ["O", 0.4307, 0.8973, 0.7386], ["Al", 0.0546, 0.226, 0.8527], ["N", 0.7401, 0.6474, 0.6503], ["N", 0.624, 0.3627, 0.6894], ["O", 0.2424, 0.2313, 0.4884], ["O", 0.931, 0.7481, 0.595], ["O", 0.5583, 0.1876, 0.8217], ["O", 0.0324, 0.0374, 0.6816], ["Al", 0.4469, 0.5579, 0.5866], ["Al", 0.0256, 0.5551, 0.6594], ["B", 0.7421, 0.0294, 0.7208], ["O", 0.641, 0.1373, 0.645], ["O", 0.1215, 0.1341, 0.9946], ["N", 0.6695, 0.3676, 0.6131], ["O", 0.1476, 0.1665, 0.8914], ["Al", 0.3121, 0.6708, 0.7959], ["O", 0.3548, 0.6853, 0.7418], ["Al", 0.9931, 0.4599, 0.8532], ["B", 0.0182, 0.3225, 0.6719], ["B", 0.624, 0.267, 0.7991], ["N", 0.8246, 0.4716, 0.9512], ["N", 0.4018, 0.5382, 0.8047], ["Al", 0.1307, 0.9558, 0.5616], ["B", 0.8122, 0.2449, 0.5429], ["N", 0.3099, 0.7742, 0.8376], ["O", 0.9739, 0.0157, 0.9335], ["O", 0.9715, 0.9817, 0.4714], ["N", 0.6154, 0.0514, 0.709], ["B", 0.4831, 0.1869, 0.9106], ["B", 0.8241, 0.655, 0.8554], ["Al", 0.2936, 0.9719, 0.7445], ["O", 0.6193, 0.9057, 0.8748], ["N", 0.7689, 0.7081, 0.8939], ["B", 0.2575, 0.8813, 0.8274], ["N", 0.3123, 0.5008, 0.6117], ["O", 0.1375, 0.6072, 0.9717], ["B", 0.0264, 0.4834, 0.5274], ["B", 0.5185, 0.894, 0.9035], ["O", 0.865, 0.7168, 0.8226], ["O", 0.8071, 0.1381, 0.7169], ["O", 0.517, 0.7496, 0.6797], ["O", 0.1973, 0.8032, 0.558], ["B", 0.9133, 0.8311, 0.8221], ["Al", 0.6621, 0.2134, 0.7045], ["Al", 0.1116, 0.6541, 0.9155], ["N", 0.0454, 0.4248, 0.4888], ["N", 0.1894, 0.9071, 0.7039], ["Al", 0.6738, 0.1086, 0.5083], ["O", 0.6282, 0.1434, 0.9949], ["O", 0.2239, 0.0236, 0.9431], ["N", 0.5208, 0.0378, 0.5043], ["N", 0.6599, 0.1335, 0.4511], ["O", 0.1165, 0.6781, 0.649], ["Al", 0.0804, 0.9826, 0.8069], ["O", 0.2243, 0.2739, 0.5805], ["O", 0.6031, 0.5361, 0.8176], ["O", 0.7444, 0.5591, 0.5641]]}, "structure_after_r2scan": {"lattice_angstrom": [[11.361, 0.0, 0.0], [0.0, 11.361, 0.0], [0.0, 0.0, 32.396]], "sites_fractional": [["Ge", 0.0346, 0.0329, 0.431], ["Ge", 0.1892, 0.1962, 0.4409], ["Ge", 0.0428, 0.5101, 0.4456], ["Ge", 0.2404, 0.7381, 0.4405], ["Ge", 0.5145, 0.0313, 0.4507], ["Ge", 0.7358, 0.2276, 0.4293], ["Ge", 0.5094, 0.5237, 0.4347], ["Ge", 0.7121, 0.7283, 0.4338], ["Ge", 0.1336, 0.3704, 0.3963], ["Ge", 0.3678, 0.1246, 0.401], ["Ge", 0.1322, 0.8749, 0.3944], ["Ge", 0.3726, 0.6318, 0.3924], ["Ge", 0.6214, 0.379, 0.3946], ["Ge", 0.8861, 0.1281, 0.3895], ["Ge", 0.6086, 0.884, 0.395], ["Ge", 0.8817, 0.6202, 0.4003], ["Ge", 0.0056, 0.2597, 0.3489], ["Ge", 0.2559, 0.9996, 0.3513], ["Ge", 0.9989, 0.7491, 0.3531], ["Ge", 0.252, 0.4986, 0.351], ["Ge", 0.4946, 0.2463, 0.3532], ["Ge", 0.7471, 0.998, 0.3515], ["Ge", 0.4984, 0.7538, 0.3493], ["Ge", 0.7545, 0.5023, 0.3525], ["Ge", 0.125, 0.125, 0.3068], ["Ge", 0.375, 0.375, 0.3068], ["Ge", 0.125, 0.625, 0.3068], ["Ge", 0.375, 0.875, 0.3068], ["Ge", 0.625, 0.125, 0.3068], ["Ge", 0.875, 0.375, 0.3068], ["Ge", 0.625, 0.625, 0.3068], ["Ge", 0.875, 0.875, 0.3068], ["Ge", 0.0, 0.0, 0.263], ["Ge", 0.25, 0.25, 0.263], ["Ge", 0.0, 0.5, 0.263], ["Ge", 0.25, 0.75, 0.263], ["Ge", 0.5, 0.0, 0.263], ["Ge", 0.75, 0.25, 0.263], ["Ge", 0.5, 0.5, 0.263], ["Ge", 0.75, 0.75, 0.263], ["Ge", 0.125, 0.375, 0.2192], ["Ge", 0.375, 0.125, 0.2192], ["Ge", 0.125, 0.875, 0.2192], ["Ge", 0.375, 0.625, 0.2192], ["Ge", 0.625, 0.375, 0.2192], ["Ge", 0.875, 0.125, 0.2192], ["Ge", 0.625, 0.875, 0.2192], ["Ge", 0.875, 0.625, 0.2192], ["Ge", 0.0, 0.25, 0.1753], ["Ge", 0.25, 0.0, 0.1753], ["Ge", 0.0, 0.75, 0.1753], ["Ge", 0.25, 0.5, 0.1753], ["Ge", 0.5, 0.25, 0.1753], ["Ge", 0.75, 0.0, 0.1753], ["Ge", 0.5, 0.75, 0.1753], ["Ge", 0.75, 0.5, 0.1753], ["Ge", 0.125, 0.125, 0.1315], ["Ge", 0.375, 0.375, 0.1315], ["Ge", 0.125, 0.625, 0.1315], ["Ge", 0.375, 0.875, 0.1315], ["Ge", 0.625, 0.125, 0.1315], ["Ge", 0.875, 0.375, 0.1315], ["Ge", 0.625, 0.625, 0.1315], ["Ge", 0.875, 0.875, 0.1315], ["Ge", 0.0054, 0.9909, 0.0876], ["Ge", 0.2505, 0.2479, 0.0878], ["Ge", 0.004, 0.4977, 0.0886], ["Ge", 0.2523, 0.751, 0.085], ["Ge", 0.5023, 0.9927, 0.0863], ["Ge", 0.7429, 0.256, 0.0901], ["Ge", 0.4943, 0.5083, 0.0857], ["Ge", 0.7546, 0.7475, 0.0873], ["Ge", 0.1363, 0.3843, 0.0443], ["Ge", 0.3673, 0.1137, 0.0439], ["Ge", 0.1141, 0.8551, 0.0381], ["Ge", 0.3886, 0.6465, 0.0368], ["Ge", 0.6206, 0.3803, 0.0446], ["Ge", 0.8773, 0.1304, 0.0525], ["Ge", 0.6228, 0.8575, 0.041], ["Ge", 0.8744, 0.6122, 0.0449], ["Ge", 0.0137, 0.2391, 0.0102], ["Ge", 0.2244, 0.0048, 0.9999], ["Ge", 0.0041, 0.7013, 0.9923], ["Ge", 0.2514, 0.5192, 0.9996], ["Ge", 0.4989, 0.2391, 0.0055], ["Ge", 0.7332, 0.0237, 0.0139], ["Ge", 0.5557, 0.7211, 0.9836], ["Ge", 0.7473, 0.4983, 0.9996], ["N", 0.8129, 0.8962, 0.8193], ["O", 0.5127, 0.9228, 0.6435], ["Al", 0.1618, 0.381, 0.6047], ["O", 0.5659, 0.476, 0.9051], ["Al", 0.7209, 0.4465, 0.8143], ["B", 0.8958, 0.7842, 0.5617], ["O", 0.0909, 0.3395, 0.8266], ["N", 0.3624, 0.1588, 0.8916], ["Al", 0.173, 0.1614, 0.5404], ["B", 0.3026, 0.6913, 0.8832], ["B", 0.7904, 0.5844, 0.6819], ["N", 0.4872, 0.4622, 0.6476], ["O", 0.3894, 0.6121, 0.8915], ["Al", 0.8204, 0.6004, 0.6051], ["O", 0.2888, 0.7507, 0.6432], ["N", 0.3436, 0.0732, 0.7579], ["O", 0.76, 0.9624, 0.5269], ["Al", 0.8234, 0.3492, 0.6205], ["Al", 0.482, 0.7322, 0.7355], ["Al", 0.4508, 0.3991, 0.931], ["B", 0.7537, 0.8469, 0.5137], ["Al", 0.2152, 0.6805, 0.6918], ["N", 0.4945, 0.4371, 0.5465], ["O", 0.7665, 0.0439, 0.9588], ["O", 0.21, 0.8557, 0.7894], ["Al", 0.6877, 0.8477, 0.784], ["Al", 0.4365, 0.7911, 0.6292], ["O", 0.0607, 0.5231, 0.8831], ["Al", 0.3473, 0.4853, 0.7364], ["O", 0.9158, 0.5227, 0.5352], ["O", 0.3425, 0.4391, 0.9666], ["O", 0.8454, 0.1553, 0.5147], ["N", 0.9209, 0.2929, 0.8751], ["N", 0.5648, 0.8013, 0.9357], ["B", 0.5497, 0.3498, 0.7356], ["B", 0.5774, 0.372, 0.6543], ["B", 0.847, 0.9639, 0.9396], ["Al", 0.563, 0.6074, 0.6525], ["B", 0.4872, 0.4894, 0.79], ["O", 0.2646, 0.0308, 0.5585], ["O", 0.8621, 0.2833, 0.5737], ["Al", 0.2279, 0.3954, 0.8062], ["Al", 0.3045, 0.122, 0.6063], ["Al", 0.3244, 0.7482, 0.5357], ["O", 0.715, 0.8285, 0.4753], ["N", 0.5304, 0.2567, 0.7665], ["Al", 0.8708, 0.32, 0.9277], ["O", 0.9691, 0.5082, 0.7726], ["O", 0.0761, 0.3734, 0.6571], ["Al", 0.7087, 0.5337, 0.9175], ["B", 0.0762, 0.5492, 0.76], ["O", 0.8871, 0.2691, 0.6601], ["Al", 0.6384, 0.3804, 0.5545], ["Al", 0.3667, 0.2208, 0.7737], ["N", 0.8063, 0.5042, 0.8594], ["O", 0.4535, 0.1174, 0.5886], ["Al", 0.1562, 0.7398, 0.6127], ["O", 0.2798, 0.3514, 0.7551], ["O", 0.0839, 0.419, 0.5608], ["O", 0.3673, 0.5992, 0.538], ["O", 0.6167, 0.6213, 0.4549], ["N", 0.501, 0.2497, 0.9484], ["B", 0.8667, 0.5161, 0.7487], ["Al", 0.6033, 0.0246, 0.8484], ["O", 0.7595, 0.8944, 0.7373], ["Al", 0.962, 0.0923, 0.722], ["Al", 0.7777, 0.2279, 0.8607], ["O", 0.3097, 0.2627, 0.8259], ["O", 0.389, 0.3696, 0.8811], ["O", 0.4081, 0.8458, 0.5698], ["B", 0.8488, 0.748, 0.9216], ["O", 0.0109, 0.8117, 0.8284], ["O", 0.3014, 0.5214, 0.6861], ["Al", 0.2735, 0.0206, 0.8934], ["N", 0.7936, 0.8589, 0.9258], ["O", 0.7563, 0.0715, 0.8553], ["B", 0.3548, 0.4753, 0.6512], ["Al", 0.9194, 0.0169, 0.5211], ["O", 0.9039, 0.4862, 0.6264], ["O", 0.764, 0.4927, 0.7656], ["O", 0.103, 0.5807, 0.7205], ["N", 0.0372, 0.9864, 0.7562], ["O", 0.9763, 0.2375, 0.9566], ["Al", 0.4602, 0.5079, 0.8611], ["O", 0.2156, 0.713, 0.9112], ["N", 0.6681, 0.2035, 0.55], ["O", 0.1294, 0.6385, 0.4566], ["O", 0.5861, 0.9652, 0.7963], ["O", 0.2032, 0.9468, 0.8513], ["N", 0.5049, 0.4663, 0.7466], ["O", 0.7419, 0.4077, 0.5108], ["O", 0.5576, 0.0817, 0.9089], ["B", 0.5748, 0.0011, 0.6641], ["Al", 0.4898, 0.0048, 0.7542], ["O", 0.7955, 0.7604, 0.5386], ["B", 0.8511, 0.0112, 0.8346], ["B", 0.0713, 0.9278, 0.7203], ["B", 0.3529, 0.2594, 0.8659], ["O", 0.1617, 0.548, 0.7903], ["Al", 0.0698, 0.0984, 0.9392], ["O", 0.7378, 0.2438, 0.915], ["Al", 0.5962, 0.1835, 0.5998], ["B", 0.6781, 0.8092, 0.9081], ["O", 0.5982, 0.7305, 0.7696], ["O", 0.3961, 0.9152, 0.8999], ["O", 0.4171, 0.4888, 0.4762], ["Al", 0.4218, 0.9921, 0.5512], ["B", 0.8018, 0.4854, 0.534], ["O", 0.109, 0.8901, 0.6157], ["Al", 0.1595, 0.9556, 0.6605], ["O", 0.4969, 0.6597, 0.6062], ["O", 0.0281, 0.2278, 0.7105], ["B", 0.4319, 0.5049, 0.5183], ["O", 0.0555, 0.0639, 0.5446], ["N", 0.7033, 0.2899, 0.8172], ["O", 0.9649, 0.8768, 0.5492], ["N", 0.9569, 0.7057, 0.9391], ["O", 0.2644, 0.059, 0.6508], ["Al", 0.6523, 0.1528, 0.9439], ["N", 0.965, 0.064, 0.8329], ["O", 0.3097, 0.7971, 0.4843], ["N", 0.8795, 0.5456, 0.7053], ["N", 0.6496, 0.6003, 0.9737], ["O", 0.4186, 0.8704, 0.7398], ["Al", 0.0376, 0.2009, 0.8531], ["N", 0.7217, 0.6212, 0.6517], ["N", 0.5963, 0.3163, 0.6945], ["O", 0.2197, 0.2122, 0.4934], ["O", 0.9181, 0.7165, 0.5945], ["O", 0.5398, 0.1588, 0.8323], ["O", 0.0208, 0.9905, 0.6841], ["Al", 0.4275, 0.5235, 0.5879], ["Al", 0.0134, 0.5246, 0.6696], ["B", 0.7239, 0.9941, 0.722], ["O", 0.6374, 0.0953, 0.6432], ["O", 0.1161, 0.1241, 0.9951], ["N", 0.6512, 0.3332, 0.6186], ["O", 0.1291, 0.1386, 0.8919], ["Al", 0.2877, 0.6441, 0.7986], ["O", 0.3332, 0.6541, 0.7447], ["Al", 0.9725, 0.4344, 0.8538], ["B", 0.9974, 0.2861, 0.676], ["B", 0.5945, 0.2358, 0.8051], ["N", 0.8133, 0.4493, 0.9526], ["N", 0.3711, 0.5054, 0.8095], ["Al", 0.1158, 0.9223, 0.5629], ["B", 0.7981, 0.2194, 0.547], ["N", 0.2977, 0.7425, 0.8421], ["O", 0.9607, 0.9904, 0.9402], ["O", 0.9638, 0.9692, 0.4725], ["N", 0.5997, 0.0243, 0.7089], ["B", 0.4653, 0.1592, 0.9156], ["B", 0.8023, 0.6299, 0.8576], ["Al", 0.2756, 0.93, 0.7469], ["O", 0.6018, 0.8785, 0.8762], ["N", 0.752, 0.6872, 0.8963], ["B", 0.2438, 0.8476, 0.8305], ["N", 0.2939, 0.4648, 0.6138], ["O", 0.122, 0.5918, 0.9751], ["B", 0.0154, 0.4498, 0.5287], ["B", 0.501, 0.8685, 0.9052], ["O", 0.844, 0.6893, 0.8246], ["O", 0.798, 0.0957, 0.7157], ["O", 0.4959, 0.7135, 0.6822], ["O", 0.1833, 0.7704, 0.5587], ["B", 0.8945, 0.8021, 0.8244], ["Al", 0.6698, 0.173, 0.6931], ["Al", 0.0905, 0.6307, 0.9173], ["N", 0.0316, 0.4132, 0.4868], ["N", 0.1739, 0.8561, 0.707], ["Al", 0.6668, 0.0859, 0.5104], ["O", 0.6248, 0.1353, 0.9997], ["O", 0.2107, 0.0004, 0.9454], ["N", 0.512, 0.0162, 0.506], ["N", 0.6542, 0.1171, 0.4536], ["O", 0.1004, 0.641, 0.6491], ["Al", 0.0664, 0.9483, 0.8105], ["O", 0.2086, 0.2341, 0.588], ["O", 0.5735, 0.5022, 0.8204], ["O", 0.7342, 0.5216, 0.5686]]}, "definitions": "The barrier for holes is the channel's valence edge less the insulator's, and that for electrons is the insulator's conduction edge less the channel's. By our own rule, the glass's valence edge passes over one filled level for every 20 anions, which in oxides usually puts it 0.2 to 0.7 eV under the highest, and with nitrogen can put it further. Its conduction edge passes over up to as many empty levels that are spread over fewer than ten atoms.", "notes_on_the_results": {"why_null": "Most of this design's stacks have no gap, so charge can cross their interfaces and pin the line-up. The mean barriers are left null, as are those of each stack with no gap."}, "run_times": ["r²SCAN and HSE06 on the channel's crystal in our DFT code (8 atoms): 44 s on 16 vCPUs (Intel Xeon).", "melt, quench and vibrations of the glass with PET-MAD, 6 runs (138 atoms): 2,844 to 3,070 s each on 4 vCPUs (AMD EPYC).", "r²SCAN relaxation of the glass in our DFT code, 6 runs (138 atoms): 166 to 634 s each on 16 vCPUs (AMD EPYC, Intel Xeon).", "levels of the glass in our DFT code, once with HSE06 and twice with dielectric-dependent PBE0, 6 runs (138 atoms): 172 to 246 s each on 16 vCPUs (AMD EPYC, Intel Xeon).", "melt and quench of the insulator on the channel with PET-MAD, 10 runs (268 atoms): 653 to 1,098 s each on 16 vCPUs (Intel Xeon).", "r²SCAN relaxation of the stack in our DFT code, 10 runs (268 atoms): 313 to 1,030 s each on 16 vCPUs (AMD EPYC, Intel Xeon)."]}